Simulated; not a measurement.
{"formula": "BaNb2Xe5F22", "space_group": "Fmmm", "property": "infrared spectrum", "method": {"name": "r²SCAN, from the harmonic vibrations at Γ and the Born charges", "program": "dft", "known_error": "In our tests of r²SCAN on 200 measured infrared and Raman lines of 41 crystals, half of the frequencies were within 1.6% and nine in ten within 7%, soft ones worst, but no intensity was compared with a measurement."}, "notes": ["By symmetry, the optical modes are 10Ag + 8B1g + 7B2g + 8B3g, seen in Raman spectra alone; 15B1u + 15B2u + 15B3u, seen in infrared spectra alone; and 9Au, seen in neither.", "Only a few kinds of bond are examined in naming a mode's motion, so it may also stretch others.", "The lines are at their harmonic, transverse frequencies. Stability away from Γ wasn't calculated. Intensities are areas, averaged over directions and for a mole of the formula as it's written. A relative one has the largest as 100, and is null where symmetry forbids the line. Brackets give the direction of the field that is absorbed. Only the main shares of the kinetic energy are given.", "The values leave out spin–orbit coupling.", "The remaining notes are on the crystal's structure and ground state.", "The gap of a halide in r²SCAN is typically 25 to 35% too narrow, by our tests."], "caution": "Some of these results are doubtful; see the notes after them.", "values": {"infrared_active_lines": 45, "strongest_line_cm-1": 621, "its_intensity_km_per_mol": 1252, "total_intensity_km_per_mol": 7995, "highest_polar_longitudinal_frequency_cm-1": 670, "lines": [{"frequency_cm-1": 16, "symmetry": "B2u (∥ b)", "relative_intensity": 0, "raman_active": false, "kinetic_energy": "Xe 71%, F 25%", "motion": "shifts XeF₂ groups"}, {"frequency_cm-1": 16, "symmetry": "B1u (∥ c)", "relative_intensity": 0, "raman_active": false, "kinetic_energy": "Xe 65%, F 28%", "motion": "shifts XeF₂ groups"}, {"frequency_cm-1": 24, "symmetry": "B3g", "relative_intensity": null, "raman_active": true, "kinetic_energy": "F 100%", "motion": "turns NbF₆ groups"}, {"frequency_cm-1": 27, "symmetry": "B1g", "relative_intensity": null, "raman_active": true, "kinetic_energy": "F 100%", "motion": "turns NbF₆ groups"}, {"frequency_cm-1": 32, "symmetry": "B3u (∥ a)", "relative_intensity": 0, "raman_active": false, "kinetic_energy": "F 44%, Nb 27%, Xe 27%", "motion": "shifts NbF₆ groups"}, {"frequency_cm-1": 32, "symmetry": "Au", "relative_intensity": null, "raman_active": false, "kinetic_energy": "Xe 40%, F 37%, Nb 23%"}, {"frequency_cm-1": 32, "symmetry": "B1u (∥ c)", "relative_intensity": 0, "raman_active": false, "kinetic_energy": "Xe 49%, F 27%", "motion": "shifts XeF₂ groups"}, {"frequency_cm-1": 34, "symmetry": "B2u (∥ b)", "relative_intensity": 2, "raman_active": false, "kinetic_energy": "Xe 54%, Ba 31%", "motion": "shifts XeF₂ groups"}, {"frequency_cm-1": 38, "symmetry": "B3u (∥ a)", "relative_intensity": 0, "raman_active": false, "kinetic_energy": "Xe 72%, F 20%", "motion": "shifts XeF₂ groups"}, {"frequency_cm-1": 39, "symmetry": "B1u (∥ c)", "relative_intensity": 0, "raman_active": false, "kinetic_energy": "Xe 46%, F 35%, Nb 20%", "motion": "shifts XeF₂ groups"}, {"frequency_cm-1": 41, "symmetry": "B3g", "relative_intensity": null, "raman_active": true, "kinetic_energy": "F 100%", "motion": "turns XeF₂ groups"}, {"frequency_cm-1": 41, "symmetry": "Au", "relative_intensity": null, "raman_active": false, "kinetic_energy": "Xe 69%, F 27%", "motion": "shifts XeF₂ groups"}, {"frequency_cm-1": 49, "symmetry": "B1g", "relative_intensity": null, "raman_active": true, "kinetic_energy": "F 100%", "motion": "turns XeF₂ groups"}, {"frequency_cm-1": 51, "symmetry": "B3u (∥ a)", "relative_intensity": 2, "raman_active": false, "kinetic_energy": "Xe 59%, F 22%", "motion": "shifts XeF₂ groups"}, {"frequency_cm-1": 53, "symmetry": "B2u (∥ b)", "relative_intensity": 1, "raman_active": false, "kinetic_energy": "Xe 64%, F 23%", "motion": "shifts XeF₂ groups"}, {"frequency_cm-1": 56, "symmetry": "B2g", "relative_intensity": null, "raman_active": true, "kinetic_energy": "F 100%", "motion": "turns XeF₂ groups"}, {"frequency_cm-1": 58, "symmetry": "B2u (∥ b)", "relative_intensity": 0, "raman_active": false, "kinetic_energy": "Xe 67%, F 24%", "motion": "shifts XeF₂ groups"}, {"frequency_cm-1": 65, "symmetry": "B1u (∥ c)", "relative_intensity": 0, "raman_active": false, "kinetic_energy": "Xe 60%, F 30%", "motion": "shifts XeF₂ groups"}, {"frequency_cm-1": 66, "symmetry": "B3u (∥ a)", "relative_intensity": 0, "raman_active": false, "kinetic_energy": "Xe 74%, F 23%", "motion": "shifts XeF₂ groups"}, {"frequency_cm-1": 67, "symmetry": "B1u (∥ c)", "relative_intensity": 2, "raman_active": false, "kinetic_energy": "Xe 47%, Ba 40%"}, {"frequency_cm-1": 70, "symmetry": "B3g", "relative_intensity": null, "raman_active": true, "kinetic_energy": "F 100%", "motion": "turns NbF₆ groups"}, {"frequency_cm-1": 74, "symmetry": "B2u (∥ b)", "relative_intensity": 4, "raman_active": false, "kinetic_energy": "Xe 49%, F 30%", "motion": "shifts XeF₂ groups"}, {"frequency_cm-1": 78, "symmetry": "Au", "relative_intensity": null, "raman_active": false, "kinetic_energy": "Xe 49%, F 34%, Nb 17%", "motion": "shifts XeF₂ groups"}, {"frequency_cm-1": 78, "symmetry": "B3u (∥ a)", "relative_intensity": 0, "raman_active": false, "kinetic_energy": "Xe 33%, F 31%, Nb 25%"}, {"frequency_cm-1": 81, "symmetry": "B1g", "relative_intensity": null, "raman_active": true, "kinetic_energy": "F 100%"}, {"frequency_cm-1": 83, "symmetry": "B1g", "relative_intensity": null, "raman_active": true, "kinetic_energy": "F 100%", "motion": "turns XeF₂ groups"}, {"frequency_cm-1": 84, "symmetry": "B2u (∥ b)", "relative_intensity": 4, "raman_active": false, "kinetic_energy": "Xe 41%, Ba 39%, F 17%"}, {"frequency_cm-1": 88, "symmetry": "Ag", "relative_intensity": null, "raman_active": true, "kinetic_energy": "F 100%", "motion": "turns NbF₆ groups"}, {"frequency_cm-1": 90, "symmetry": "B2g", "relative_intensity": null, "raman_active": true, "kinetic_energy": "F 100%", "motion": "turns NbF₆ groups"}, {"frequency_cm-1": 105, "symmetry": "B3u (∥ a)", "relative_intensity": 8, "raman_active": false, "kinetic_energy": "Ba 53%, F 30%"}, {"frequency_cm-1": 106, "symmetry": "B1u (∥ c)", "relative_intensity": 9, "raman_active": false, "kinetic_energy": "F 39%, Ba 34%, Nb 19%"}, {"frequency_cm-1": 111, "symmetry": "Ag", "relative_intensity": null, "raman_active": true, "kinetic_energy": "F 100%", "motion": "turns XeF₂ groups"}, {"frequency_cm-1": 121, "symmetry": "B3g", "relative_intensity": null, "raman_active": true, "kinetic_energy": "F 100%", "motion": "turns XeF₂ groups"}, {"frequency_cm-1": 126, "symmetry": "B3g", "relative_intensity": null, "raman_active": true, "kinetic_energy": "F 100%", "motion": "turns XeF₂ groups"}, {"frequency_cm-1": 128, "symmetry": "Ag", "relative_intensity": null, "raman_active": true, "kinetic_energy": "F 100%", "motion": "turns XeF₂ groups"}, {"frequency_cm-1": 130, "symmetry": "Au", "relative_intensity": null, "raman_active": false, "kinetic_energy": "F 92%", "motion": "bends NbF₆ groups"}, {"frequency_cm-1": 131, "symmetry": "B2g", "relative_intensity": null, "raman_active": true, "kinetic_energy": "F 100%", "motion": "turns XeF₂ groups"}, {"frequency_cm-1": 131, "symmetry": "B2u (∥ b)", "relative_intensity": 0, "raman_active": false, "kinetic_energy": "F 98%", "motion": "bends NbF₆ groups"}, {"frequency_cm-1": 131, "symmetry": "B3u (∥ a)", "relative_intensity": 0, "raman_active": false, "kinetic_energy": "F 91%", "motion": "bends NbF₆ groups"}, {"frequency_cm-1": 133, "symmetry": "B1g", "relative_intensity": null, "raman_active": true, "kinetic_energy": "F 100%", "motion": "turns XeF₂ groups"}, {"frequency_cm-1": 136, "symmetry": "Au", "relative_intensity": null, "raman_active": false, "kinetic_energy": "F 96%", "motion": "bends NbF₆ groups"}, {"frequency_cm-1": 136, "symmetry": "B1u (∥ c)", "relative_intensity": 2, "raman_active": false, "kinetic_energy": "F 91%", "motion": "bends NbF₆ groups"}, {"frequency_cm-1": 136, "symmetry": "B2u (∥ b)", "relative_intensity": 0, "raman_active": false, "kinetic_energy": "F 94%", "motion": "bends NbF₆ groups"}, {"frequency_cm-1": 200, "symmetry": "Au", "relative_intensity": null, "raman_active": false, "kinetic_energy": "F 79%, Xe 19%", "motion": "bends XeF₂ groups"}, {"frequency_cm-1": 200, "symmetry": "B3u (∥ a)", "relative_intensity": 15, "raman_active": false, "kinetic_energy": "F 76%, Xe 22%", "motion": "bends XeF₂ groups"}, {"frequency_cm-1": 204, "symmetry": "B1u (∥ c)", "relative_intensity": 18, "raman_active": false, "kinetic_energy": "F 76%, Xe 17%", "motion": "bends XeF₂ groups"}, {"frequency_cm-1": 206, "symmetry": "B1u (∥ c)", "relative_intensity": 4, "raman_active": false, "kinetic_energy": "F 77%", "motion": "bends XeF₂ groups"}, {"frequency_cm-1": 213, "symmetry": "B2u (∥ b)", "relative_intensity": 19, "raman_active": false, "kinetic_energy": "F 79%", "motion": "bends XeF₂ groups"}, {"frequency_cm-1": 214, "symmetry": "B3u (∥ a)", "relative_intensity": 5, "raman_active": false, "kinetic_energy": "F 81%", "motion": "bends XeF₂ groups"}, {"frequency_cm-1": 219, "symmetry": "B3u (∥ a)", "relative_intensity": 0, "raman_active": false, "kinetic_energy": "F 79%"}, {"frequency_cm-1": 221, "symmetry": "B1u (∥ c)", "relative_intensity": 0, "raman_active": false, "kinetic_energy": "F 82%", "motion": "bends XeF₂ groups"}, {"frequency_cm-1": 221, "symmetry": "Au", "relative_intensity": null, "raman_active": false, "kinetic_energy": "F 82%"}, {"frequency_cm-1": 225, "symmetry": "B2u (∥ b)", "relative_intensity": 2, "raman_active": false, "kinetic_energy": "F 85%, Xe 15%", "motion": "bends XeF₂ groups"}, {"frequency_cm-1": 237, "symmetry": "B3u (∥ a)", "relative_intensity": 3, "raman_active": false, "kinetic_energy": "F 81%", "motion": "bends XeF₂ groups"}, {"frequency_cm-1": 241, "symmetry": "B2u (∥ b)", "relative_intensity": 3, "raman_active": false, "kinetic_energy": "F 80%", "motion": "bends NbF₆ groups"}, {"frequency_cm-1": 241, "symmetry": "B3u (∥ a)", "relative_intensity": 3, "raman_active": false, "kinetic_energy": "F 73%, Nb 24%", "motion": "bends NbF₆ groups"}, {"frequency_cm-1": 243, "symmetry": "B1u (∥ c)", "relative_intensity": 0, "raman_active": false, "kinetic_energy": "F 85%"}, {"frequency_cm-1": 247, "symmetry": "Au", "relative_intensity": null, "raman_active": false, "kinetic_energy": "F 82%"}, {"frequency_cm-1": 251, "symmetry": "B1u (∥ c)", "relative_intensity": 2, "raman_active": false, "kinetic_energy": "F 75%, Nb 21%", "motion": "bends NbF₆ groups"}, {"frequency_cm-1": 261, "symmetry": "B2g", "relative_intensity": null, "raman_active": true, "kinetic_energy": "F 100%", "motion": "bends NbF₆ groups"}, {"frequency_cm-1": 266, "symmetry": "Ag", "relative_intensity": null, "raman_active": true, "kinetic_energy": "F 100%", "motion": "bends NbF₆ groups"}, {"frequency_cm-1": 267, "symmetry": "B2g", "relative_intensity": null, "raman_active": true, "kinetic_energy": "F 100%", "motion": "bends NbF₆ groups"}, {"frequency_cm-1": 268, "symmetry": "B1g", "relative_intensity": null, "raman_active": true, "kinetic_energy": "F 100%", "motion": "bends NbF₆ groups"}, {"frequency_cm-1": 272, "symmetry": "B3g", "relative_intensity": null, "raman_active": true, "kinetic_energy": "F 100%", "motion": "bends NbF₆ groups"}, {"frequency_cm-1": 273, "symmetry": "Ag", "relative_intensity": null, "raman_active": true, "kinetic_energy": "F 100%", "motion": "bends NbF₆ groups"}, {"frequency_cm-1": 461, "symmetry": "B2u (∥ b)", "relative_intensity": 43, "raman_active": false, "kinetic_energy": "F 76%, Xe 23%", "motion": "stretches Xe–F antisymmetrically"}, {"frequency_cm-1": 478, "symmetry": "B1u (∥ c)", "relative_intensity": 39, "raman_active": false, "kinetic_energy": "F 76%, Xe 23%", "motion": "stretches Xe–F antisymmetrically"}, {"frequency_cm-1": 484, "symmetry": "B3u (∥ a)", "relative_intensity": 7, "raman_active": false, "kinetic_energy": "F 77%, Xe 21%", "motion": "stretches Xe–F antisymmetrically"}, {"frequency_cm-1": 493, "symmetry": "B3g", "relative_intensity": null, "raman_active": true, "kinetic_energy": "F 100%", "motion": "stretches Xe–F symmetrically"}, {"frequency_cm-1": 494, "symmetry": "Ag", "relative_intensity": null, "raman_active": true, "kinetic_energy": "F 100%", "motion": "stretches Xe–F symmetrically"}, {"frequency_cm-1": 499, "symmetry": "B2u (∥ b)", "relative_intensity": 29, "raman_active": false, "kinetic_energy": "F 77%, Xe 23%", "motion": "stretches Xe–F antisymmetrically"}, {"frequency_cm-1": 501, "symmetry": "Ag", "relative_intensity": null, "raman_active": true, "kinetic_energy": "F 100%", "motion": "stretches Xe–F symmetrically"}, {"frequency_cm-1": 501, "symmetry": "B1g", "relative_intensity": null, "raman_active": true, "kinetic_energy": "F 100%", "motion": "stretches Xe–F symmetrically"}, {"frequency_cm-1": 505, "symmetry": "Ag", "relative_intensity": null, "raman_active": true, "kinetic_energy": "F 100%", "motion": "stretches Xe–F symmetrically"}, {"frequency_cm-1": 526, "symmetry": "B2u (∥ b)", "relative_intensity": 55, "raman_active": false, "kinetic_energy": "F 77%, Xe 22%", "motion": "stretches Xe–F antisymmetrically"}, {"frequency_cm-1": 549, "symmetry": "B2g", "relative_intensity": null, "raman_active": true, "kinetic_energy": "F 100%", "motion": "stretches Nb–F antisymmetrically"}, {"frequency_cm-1": 572, "symmetry": "B3g", "relative_intensity": null, "raman_active": true, "kinetic_energy": "F 100%", "motion": "stretches Nb–F antisymmetrically"}, {"frequency_cm-1": 573, "symmetry": "Ag", "relative_intensity": null, "raman_active": true, "kinetic_energy": "F 100%", "motion": "stretches Nb–F antisymmetrically"}, {"frequency_cm-1": 574, "symmetry": "B1g", "relative_intensity": null, "raman_active": true, "kinetic_energy": "F 100%", "motion": "stretches Nb–F antisymmetrically"}, {"frequency_cm-1": 575, "symmetry": "B3u (∥ a)", "relative_intensity": 95, "raman_active": false, "kinetic_energy": "F 71%, Nb 27%", "motion": "stretches Nb–F antisymmetrically"}, {"frequency_cm-1": 598, "symmetry": "B1u (∥ c)", "relative_intensity": 85, "raman_active": false, "kinetic_energy": "F 71%, Nb 28%", "motion": "stretches Nb–F antisymmetrically"}, {"frequency_cm-1": 619, "symmetry": "B3u (∥ a)", "relative_intensity": 29, "raman_active": false, "kinetic_energy": "F 71%, Nb 29%", "motion": "stretches Nb–F antisymmetrically"}, {"frequency_cm-1": 619, "symmetry": "B1u (∥ c)", "relative_intensity": 44, "raman_active": false, "kinetic_energy": "F 70%, Nb 30%", "motion": "stretches Nb–F antisymmetrically"}, {"frequency_cm-1": 621, "symmetry": "Au", "relative_intensity": null, "raman_active": false, "kinetic_energy": "F 70%, Nb 30%", "motion": "stretches Nb–F antisymmetrically"}, {"frequency_cm-1": 621, "symmetry": "B2u (∥ b)", "relative_intensity": 100, "raman_active": false, "kinetic_energy": "F 71%, Nb 29%", "motion": "stretches Nb–F antisymmetrically"}, {"frequency_cm-1": 673, "symmetry": "B2g", "relative_intensity": null, "raman_active": true, "kinetic_energy": "F 100%", "motion": "stretches Nb–F symmetrically"}, {"frequency_cm-1": 674, "symmetry": "Ag", "relative_intensity": null, "raman_active": true, "kinetic_energy": "F 100%", "motion": "stretches Nb–F symmetrically"}]}, "structure": {"cell": {"a": 12.28, "b": 13.81, "c": 13.705}, "sites": [["Ba", "4a", 0, 0, 0], ["Nb", "8d", 0.25, 0, 0.25], ["Xe", "4b", 0, 0, 0.5], ["Xe", "8c", 0, 0.25, 0.25], ["Xe", "8e", 0.25, 0.25, 0], ["F", "8h", 0, 0.3547, 0], ["F", "16m", 0, 0.1786, 0.1216], ["F", "16n", 0.1234, 0, 0.1683], ["F", "16o", 0.185, 0.1161, 0], ["F", "32p", 0.1845, 0.0973, 0.3283]], "relaxed_in": "r²SCAN", "starting_structure": "a calculated one from the Materials Project"}, "ground_state": {"method": "r²SCAN", "program": "dft", "energy_above_hull_meV_per_atom": 0, "magnetic_order": "none"}, "notes_on_the_results": {"notes": ["The second strongest line, at 575 cm⁻¹, is 95% as strong as the strongest, so a small error could make them change places.", "The Born charges, as means over directions and each element's atoms, are 3.33 for Ba, 5.10 for Nb, 1.97 for Xe and −1.06 for F. A line's dipole needn't follow from the mean Born charges, since their principal values run from 1.02 to 3.86 for Xe and from −2.23 to −0.49 for F.", "The lowest vibration at Γ, at 16 cm⁻¹, is too near zero to tell whether the crystal would distort."]}, "run_times": {"this_property": ["r²SCAN DFPT Γ-point phonons, permittivity and Born charges with their ground state (30 atoms, 16 k-points, further k-points of its own for the field's response): 48 s on 16 vCPUs (AMD EPYC)."]}}